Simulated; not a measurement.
{"material": "CuAu(101) on CaZrO₃(001) (orthorhombic perovskite structure)", "family": "metal films on oxides and halides", "design": {"metal": "CuAu(101)", "substrate": "CaZrO3(001)"}, "interface": "CuAu(101) on CaZrO₃(001) (orthorhombic perovskite structure)", "metal_structure": "L1₀", "model": "A clean film on a clean face, at 0 K. It is strained to a common cell with at least six of its atoms to a layer, and never to a smaller one or a multiple of that, even where the two lattices match, so it usually meets the face at many different sites. The work of adhesion is the work to part them, or twice the metal's surface energy if that is less. The contact angle follows from it by the Young–Dupré equation.", "method": "r²SCAN+rVV10 with PAW at 450 eV, in the DFT code. The learned potential PET-MAD searched for the face's reconstruction and the film's placing, and DFT relaxed the lowest that it found, with the ceramic's lower half held and the film's outer layers rigid. There is no dipole correction. Each material's crystal and surface energy, and an insulator's band edges, were calculated once beforehand, and aren't among this design's timed runs.", "check_against_measurements": {"summary": "The work of adhesion was compared with published wetting, mostly read at second hand (Harding 1970, Ogino 1973, Li 1992, Gladkikh 2015, and others). Nearly all is of liquid drops, whose works were divided by 0.78, the median ratio of the liquids' measured tensions to the calculated surface energies. On 46 pairs, changes were 0.73 J/m² off, against 0.84 for predicting none, but changes of substrate alone were no better than predicting none, and Fe, Co and Ni on silica came out about 1 J/m² too low. So the least change is supported only for a change of metal. A single contact angle, fitted to all pairs, does better, at 0.60. Pairs that reacted in the laboratory were left out, though some are allowed here, such as Ti on MgO. The angle was not scored, and the height and the barrier are unchecked. Three pairs that were found later, on Y₂O₃ and BaTiO₃, were missed by 0.4 to 0.6 J/m², and leave those figures nearly as they are. Only 16 of the listed crystals were compared, so the rest are unchecked, as are films of Sb, Bi and compounds.", "properties": {"work of adhesion": {"bar": "missed, with an error in a change of 0.73 J/m² where at most 0.45 was allowed, and 73% of signs right where 80% were needed", "least_change_taken_as_resolved": "0.8 J/m²"}}, "failed": {"a work of adhesion's change between two substrates": "an error in a change of 0.68 J/m², against a bar of 0.45 and 0.60 for predicting no change"}}, "known_limit": "The work to part is the strained film's, while the metal's surface energy is the unstrained one. The contact angle, the cap on the work of adhesion and any interface energy therefore mix the two, and may be biased where the strain changes the film's area by over 5%, as it does in this cell. The size of that bias wasn't calculated.", "warnings": ["The film is perfectly ordered, and none of its elements is let gather at a face. Its contact angle is only formal."], "work_of_adhesion_J_per_m2": 1.04, "work_to_part_J_per_m2": 1.04, "work_to_part_before_sides_relax_J_per_m2": 1.37, "work_to_part_by_PET_MAD_J_per_m2": 0.65, "given_back_as_sides_relax_J_per_m2": {"film": 0.13, "ceramic": 0.2}, "contact_angle_degrees": 105, "metal_surface_energy_J_per_m2": 1.41, "ceramic_surface_energy_mean_of_both_faces_J_per_m2": 1.5, "first_layer_above_highest_ceramic_atom_angstrom": 1.98, "first_layer_to_nearest_ceramic_atom": {"Au–O": {"least_angstrom": 2.61, "mean_angstrom": 3.0, "film_atoms": 10, "film_atoms_near_the_least": 4, "near_means_within_angstrom": 0.35}, "Au–Ca": {"least_angstrom": 2.93, "mean_angstrom": 3.5, "film_atoms": 10, "film_atoms_near_the_least": 5, "near_means_within_angstrom": 0.35}, "Au–Zr": {"least_angstrom": 3.13, "mean_angstrom": 3.81, "film_atoms": 10, "film_atoms_near_the_least": 3, "near_means_within_angstrom": 0.35}, "Cu–O": {"least_angstrom": 1.96, "mean_angstrom": 2.55, "film_atoms": 10, "film_atoms_near_the_least": 6, "near_means_within_angstrom": 0.35}, "Cu–Ca": {"least_angstrom": 3.17, "mean_angstrom": 3.43, "film_atoms": 10, "film_atoms_near_the_least": 6, "near_means_within_angstrom": 0.35}, "Cu–Zr": {"least_angstrom": 3.19, "mean_angstrom": 3.33, "film_atoms": 10, "film_atoms_near_the_least": 10, "near_means_within_angstrom": 0.35}}, "in_the_top_angstrom_of_a_cell_of_the_bare_face": "4 O, 2 Ca and 2 Zr", "area_angstrom2": 138.0, "film_principal_strains": [0.0569, 0.0114], "angle_as_laid_between_film_shortest_in_plane_bond_and_face_shortest_repeat_degrees": 59.0, "k_mesh": [5, 1, 1], "electron_barrier_with_HSE06_edges_eV": 2.08, "ceramic_HSE06_gap_on_its_mesh_eV": 5.66, "barrier_range_over_the_middle_atoms_eV": 0.52, "barrier_definition": "The bulk's HSE06 conduction edge, lined up on the electrostatic potential at the slab's middle atoms, less the slab's r²SCAN+rVV10 Fermi level. The range is the span of those atoms' line-ups. That span is between single sites of a thin, relaxed slab, and isn't the mean's error. In 173 test designs the innermost atoms alone moved the mean by at most about 0.25 eV.", "bulk_HSE06_and_r2SCAN_edges_seconds_on_16_CPUs": 69, "crystals": ["CaZrO₃ is indexed in Pnma, with a = 5.755 Å, b = 7.991 Å, c = 5.565 Å, as DFT relaxed it. It started from the Crystallography Open Database's entry 1532747, which PET-MAD relaxed first.", "CuAu is indexed in P4/mmm, with a = 2.845 Å, c = 3.533 Å, as DFT relaxed it. It started from the Crystallography Open Database's entry 9004223, which PET-MAD relaxed first."], "structure_relaxed_by_PET_MAD": {"cell_angstrom": [[5.755, 0.0, 0.0], [0.0, 23.972, 0.0], [0.0, 0.0, 29.733]], "elements": ["O", "O", "O", "O", "O", "O", "O", "O", "O", "Ca", "Ca", "Ca", "Zr", "Zr", "Zr", "Zr", "Zr", "Zr", "Ca", "Ca", "Ca", "O", "O", "O", "O", "O", "O", "O", "O", "O", "O", "O", "O", "O", "O", "O", "O", "O", "O", "Ca", "Ca", "Ca", "Zr", "Zr", "Zr", "Zr", "Zr", "Zr", "Ca", "Ca", "Ca", "O", "O", "O", "O", "O", "O", "O", "O", "O", "O", "O", "O", "O", "O", "O", "O", "O", "O", "Ca", "Ca", "Ca", "Zr", "Zr", "Zr", "Zr", "Zr", "Zr", "Ca", "Ca", "Ca", "O", "O", "O", "O", "O", "O", "O", "O", "O", "O", "O", "O", "O", "O", "O", "O", "O", "O", "Ca", "Ca", "Ca", "Zr", "Zr", "Zr", "Zr", "Zr", "Zr", "Ca", "Ca", "Ca", "O", "O", "O", "O", "O", "O", "O", "O", "O", "Cu", "Cu", "Cu", "Cu", "Cu", "Cu", "Cu", "Cu", "Cu", "Cu", "Au", "Au", "Au", "Au", "Au", "Au", "Au", "Au", "Au", "Au", "Cu", "Cu", "Cu", "Cu", "Cu", "Cu", "Cu", "Cu", "Cu", "Cu", "Au", "Au", "Au", "Au", "Au", "Au", "Au", "Au", "Au", "Au", "Cu", "Cu", "Cu", "Cu", "Cu", "Cu", "Cu", "Cu", "Cu", "Cu", "Au", "Au", "Au", "Au", "Au", "Au", "Au", "Au", "Au", "Au", "Cu", "Cu", "Cu", "Cu", "Cu", "Cu", "Cu", "Cu", "Cu", "Cu", "Au", "Au", "Au", "Au", "Au", "Au", "Au", "Au", "Au", "Au"], "positions_angstrom": [[4.909, 3.932, 5.5], [4.909, 11.922, 5.5], [4.909, 19.913, 5.5], [4.909, 0.064, 5.5], [4.909, 8.054, 5.5], [4.909, 16.045, 5.5], [2.657, 5.993, 5.687], [2.657, 13.984, 5.687], [2.657, 21.974, 5.687], [0.242, 1.998, 6.229], [0.242, 9.988, 6.229], [0.242, 17.979, 6.229], [3.162, 23.9, 6.335], [3.162, 7.918, 6.335], [3.162, 15.909, 6.335], [3.162, 4.067, 6.335], [3.162, 12.058, 6.335], [3.162, 20.049, 6.335], [0.3, 5.993, 6.01], [0.3, 13.984, 6.01], [0.3, 21.975, 6.01], [2.628, 1.997, 6.313], [2.628, 9.988, 6.313], [2.628, 17.979, 6.313], [1.221, 4.354, 7.431], [1.221, 12.345, 7.431], [1.221, 20.336, 7.431], [1.222, 7.632, 7.431], [1.222, 15.623, 7.431], [1.222, 23.614, 7.431], [3.927, 4.357, 8.133], [3.927, 12.348, 8.133], [3.927, 20.339, 8.133], [3.927, 7.628, 8.133], [3.927, 15.619, 8.133], [3.927, 23.61, 8.133], [5.479, 1.998, 8.465], [5.479, 9.988, 8.465], [5.479, 17.979, 8.465], [2.573, 5.993, 9.084], [2.573, 13.983, 9.084], [2.573, 21.974, 9.084], [0.063, 0.003, 9.065], [0.063, 7.994, 9.065], [0.063, 15.985, 9.065], [0.062, 3.992, 9.065], [0.062, 11.983, 9.065], [0.062, 19.974, 9.065], [3.201, 1.997, 9.221], [3.201, 9.988, 9.221], [3.201, 17.979, 9.221], [0.223, 5.993, 9.666], [0.223, 13.984, 9.666], [0.223, 21.975, 9.666], [1.729, 3.535, 10.206], [1.729, 11.525, 10.206], [1.729, 19.516, 10.206], [1.729, 0.461, 10.206], [1.729, 8.452, 10.206], [1.729, 16.442, 10.206], [4.602, 3.544, 10.825], [4.596, 11.494, 10.798], [4.591, 19.487, 10.784], [4.584, 0.51, 10.79], [4.594, 8.449, 10.793], [4.597, 16.453, 10.792], [3.103, 5.982, 11.318], [3.125, 13.962, 11.368], [3.125, 21.992, 11.375], [0.286, 2.001, 11.857], [0.278, 9.967, 11.843], [0.304, 17.976, 11.836], [2.933, 0.036, 11.928], [2.911, 7.98, 11.914], [2.939, 15.99, 11.918], [2.925, 3.999, 11.932], [2.928, 11.945, 11.922], [2.942, 19.956, 11.921], [5.452, 6.002, 11.89], [5.486, 13.97, 11.929], [5.487, 21.982, 11.949], [2.598, 2.035, 12.538], [2.589, 9.952, 12.496], [2.623, 17.971, 12.519], [1.057, 4.43, 12.97], [1.049, 12.31, 12.906], [1.046, 20.308, 12.852], [1.056, 7.552, 12.915], [1.05, 15.622, 12.866], [1.031, 23.684, 12.872], [4.049, 4.367, 13.645], [4.021, 12.21, 13.642], [4.07, 20.3, 13.598], [4.093, 7.591, 13.553], [4.057, 15.643, 13.609], [4.047, 23.724, 13.629], [5.572, 2.08, 14.369], [5.523, 9.923, 14.316], [5.576, 17.958, 14.321], [3.1, 6.073, 14.998], [3.145, 13.934, 14.931], [3.147, 21.987, 14.941], [0.221, 23.981, 14.66], [0.179, 7.933, 14.672], [0.227, 15.916, 14.644], [0.171, 4.099, 14.699], [0.198, 11.96, 14.661], [0.234, 19.998, 14.633], [3.165, 2.062, 14.771], [3.161, 9.928, 14.721], [3.186, 17.939, 14.746], [5.394, 6.014, 15.477], [5.608, 13.938, 15.06], [5.669, 21.996, 15.003], [1.933, 4.188, 15.672], [1.927, 11.627, 15.595], [2.03, 19.869, 15.486], [2.002, 0.212, 15.524], [1.976, 8.06, 15.466], [2.013, 15.938, 15.534], [7.582, 28.706, 17.579], [7.743, 24.366, 17.496], [7.732, 19.9, 17.462], [7.745, 15.507, 17.504], [7.755, 34.962, 17.519], [5.212, 30.194, 17.473], [4.809, 24.359, 17.636], [4.839, 19.917, 17.584], [4.843, 15.487, 17.66], [4.882, 34.883, 17.672], [6.421, 32.589, 17.694], [6.18, 26.557, 17.714], [6.271, 22.143, 17.714], [6.244, 17.703, 17.629], [6.278, 37.175, 17.742], [9.348, 32.483, 17.643], [9.21, 26.654, 17.816], [9.2, 22.134, 17.855], [9.213, 17.699, 17.775], [9.233, 37.148, 17.804], [7.824, 31.954, 19.844], [7.731, 27.306, 19.881], [7.689, 22.388, 19.91], [7.702, 17.576, 19.872], [7.73, 36.749, 19.892], [4.925, 31.927, 19.806], [4.901, 27.339, 19.921], [4.924, 22.416, 19.95], [4.916, 17.593, 19.923], [4.907, 36.745, 19.929], [6.378, 29.601, 19.723], [6.334, 24.702, 19.85], [6.333, 19.92, 19.804], [6.334, 15.175, 19.829], [6.348, 34.351, 19.846], [9.241, 29.602, 19.525], [9.161, 24.658, 19.868], [9.169, 19.902, 19.841], [9.167, 15.181, 19.849], [9.178, 34.352, 19.819], [7.761, 28.982, 22.017], [7.761, 24.188, 22.017], [7.761, 19.393, 22.017], [7.761, 14.598, 22.017], [7.761, 33.776, 22.017], [4.883, 28.982, 22.017], [4.883, 24.188, 22.017], [4.883, 19.393, 22.017], [4.883, 14.598, 22.017], [4.883, 33.776, 22.017], [6.322, 31.379, 22.017], [6.322, 26.585, 22.017], [6.322, 21.79, 22.017], [6.322, 16.996, 22.017], [6.322, 36.174, 22.017], [9.2, 31.379, 22.017], [9.2, 26.585, 22.017], [9.2, 21.79, 22.017], [9.2, 16.996, 22.017], [9.2, 36.174, 22.017], [7.761, 30.868, 24.233], [7.761, 26.074, 24.233], [7.761, 21.279, 24.233], [7.761, 16.485, 24.233], [7.761, 35.663, 24.233], [4.883, 30.868, 24.233], [4.883, 26.074, 24.233], [4.883, 21.279, 24.233], [4.883, 16.485, 24.233], [4.883, 35.663, 24.233], [6.322, 28.471, 24.233], [6.322, 23.677, 24.233], [6.322, 18.882, 24.233], [6.322, 14.088, 24.233], [6.322, 33.266, 24.233], [9.2, 28.471, 24.233], [9.2, 23.677, 24.233], [9.2, 18.882, 24.233], [9.2, 14.088, 24.233], [9.2, 33.266, 24.233]]}, "structure_relaxed_by_DFT": {"cell_angstrom": [[5.755, 0.0, 0.0], [0.0, 23.972, 0.0], [0.0, 0.0, 29.733]], "elements": ["O", "O", "O", "O", "O", "O", "O", "O", "O", "Ca", "Ca", "Ca", "Zr", "Zr", "Zr", "Zr", "Zr", "Zr", "Ca", "Ca", "Ca", "O", "O", "O", "O", "O", "O", "O", "O", "O", "O", "O", "O", "O", "O", "O", "O", "O", "O", "Ca", "Ca", "Ca", "Zr", "Zr", "Zr", "Zr", "Zr", "Zr", "Ca", "Ca", "Ca", "O", "O", "O", "O", "O", "O", "O", "O", "O", "O", "O", "O", "O", "O", "O", "O", "O", "O", "Ca", "Ca", "Ca", "Zr", "Zr", "Zr", "Zr", "Zr", "Zr", "Ca", "Ca", "Ca", "O", "O", "O", "O", "O", "O", "O", "O", "O", "O", "O", "O", "O", "O", "O", "O", "O", "O", "Ca", "Ca", "Ca", "Zr", "Zr", "Zr", "Zr", "Zr", "Zr", "Ca", "Ca", "Ca", "O", "O", "O", "O", "O", "O", "O", "O", "O", "Cu", "Cu", "Cu", "Cu", "Cu", "Cu", "Cu", "Cu", "Cu", "Cu", "Au", "Au", "Au", "Au", "Au", "Au", "Au", "Au", "Au", "Au", "Cu", "Cu", "Cu", "Cu", "Cu", "Cu", "Cu", "Cu", "Cu", "Cu", "Au", "Au", "Au", "Au", "Au", "Au", "Au", "Au", "Au", "Au", "Cu", "Cu", "Cu", "Cu", "Cu", "Cu", "Cu", "Cu", "Cu", "Cu", "Au", "Au", "Au", "Au", "Au", "Au", "Au", "Au", "Au", "Au", "Cu", "Cu", "Cu", "Cu", "Cu", "Cu", "Cu", "Cu", "Cu", "Cu", "Au", "Au", "Au", "Au", "Au", "Au", "Au", "Au", "Au", "Au"], "positions_angstrom": [[4.909, 3.932, 5.5], [4.909, 11.922, 5.5], [4.909, 19.913, 5.5], [4.909, 0.064, 5.5], [4.909, 8.054, 5.5], [4.909, 16.045, 5.5], [2.657, 5.993, 5.687], [2.657, 13.984, 5.687], [2.657, 21.974, 5.687], [0.242, 1.998, 6.229], [0.242, 9.988, 6.229], [0.242, 17.979, 6.229], [3.162, 23.9, 6.335], [3.162, 7.918, 6.335], [3.162, 15.909, 6.335], [3.162, 4.067, 6.335], [3.162, 12.058, 6.335], [3.162, 20.049, 6.335], [0.3, 5.993, 6.01], [0.3, 13.984, 6.01], [0.3, 21.975, 6.01], [2.628, 1.997, 6.313], [2.628, 9.988, 6.313], [2.628, 17.979, 6.313], [1.221, 4.354, 7.431], [1.221, 12.345, 7.431], [1.221, 20.336, 7.431], [1.222, 7.632, 7.431], [1.222, 15.623, 7.431], [1.222, 23.614, 7.431], [3.927, 4.357, 8.133], [3.927, 12.348, 8.133], [3.927, 20.339, 8.133], [3.927, 7.628, 8.133], [3.927, 15.619, 8.133], [3.927, 23.61, 8.133], [5.479, 1.998, 8.465], [5.479, 9.988, 8.465], [5.479, 17.979, 8.465], [2.573, 5.993, 9.084], [2.573, 13.983, 9.084], [2.573, 21.974, 9.084], [0.063, 0.003, 9.065], [0.063, 7.994, 9.065], [0.063, 15.985, 9.065], [0.062, 3.992, 9.065], [0.062, 11.983, 9.065], [0.062, 19.974, 9.065], [3.201, 1.997, 9.221], [3.201, 9.988, 9.221], [3.201, 17.979, 9.221], [0.223, 5.993, 9.666], [0.223, 13.984, 9.666], [0.223, 21.975, 9.666], [1.729, 3.535, 10.206], [1.729, 11.525, 10.206], [1.729, 19.516, 10.206], [1.729, 0.461, 10.206], [1.729, 8.452, 10.206], [1.729, 16.442, 10.206], [4.604, 3.552, 10.822], [4.6, 11.495, 10.791], [4.593, 19.486, 10.777], [4.589, 0.514, 10.785], [4.594, 8.45, 10.789], [4.598, 16.458, 10.783], [3.101, 5.986, 11.317], [3.125, 13.966, 11.357], [3.122, 21.994, 11.369], [0.287, 2.01, 11.859], [0.278, 9.969, 11.839], [0.31, 17.976, 11.827], [2.931, 0.038, 11.923], [2.906, 7.982, 11.91], [2.937, 15.99, 11.909], [2.916, 4.004, 11.931], [2.923, 11.952, 11.914], [2.942, 19.961, 11.914], [5.441, 5.997, 11.888], [5.474, 13.967, 11.925], [5.478, 21.992, 11.95], [2.605, 2.038, 12.538], [2.586, 9.958, 12.492], [2.628, 17.972, 12.518], [1.05, 4.42, 12.952], [1.061, 12.333, 12.896], [1.054, 20.319, 12.833], [1.053, 7.548, 12.901], [1.053, 15.615, 12.846], [1.04, 23.684, 12.861], [4.038, 4.386, 13.645], [4.027, 12.226, 13.623], [4.074, 20.322, 13.588], [4.076, 7.607, 13.562], [4.056, 15.636, 13.598], [4.053, 23.711, 13.617], [5.56, 2.085, 14.37], [5.523, 9.936, 14.303], [5.574, 17.959, 14.294], [3.104, 6.091, 15.015], [3.142, 13.928, 14.917], [3.136, 21.995, 14.926], [0.219, 23.985, 14.641], [0.182, 7.944, 14.651], [0.224, 15.921, 14.613], [0.166, 4.104, 14.686], [0.204, 11.974, 14.646], [0.234, 20.0, 14.604], [3.154, 2.094, 14.776], [3.167, 9.936, 14.705], [3.183, 17.923, 14.744], [5.403, 6.029, 15.474], [5.6, 13.948, 15.075], [5.694, 21.998, 15.011], [1.927, 4.199, 15.652], [1.934, 11.641, 15.57], [2.029, 19.86, 15.466], [2.0, 0.233, 15.509], [1.965, 8.081, 15.474], [2.008, 15.93, 15.511], [7.593, 28.662, 17.566], [7.755, 24.369, 17.465], [7.742, 19.923, 17.421], [7.762, 15.54, 17.458], [7.792, 35.016, 17.488], [5.203, 30.343, 17.467], [4.805, 24.349, 17.632], [4.839, 19.933, 17.577], [4.846, 15.53, 17.622], [4.876, 34.962, 17.659], [6.432, 32.684, 17.649], [6.184, 26.547, 17.712], [6.266, 22.154, 17.69], [6.252, 17.728, 17.624], [6.284, 37.214, 17.726], [9.36, 32.557, 17.624], [9.225, 26.634, 17.817], [9.192, 22.14, 17.833], [9.218, 17.728, 17.764], [9.234, 37.202, 17.79], [7.821, 32.014, 19.799], [7.736, 27.378, 19.846], [7.68, 22.406, 19.876], [7.703, 17.627, 19.849], [7.729, 36.821, 19.871], [4.938, 31.96, 19.776], [4.903, 27.447, 19.898], [4.925, 22.464, 19.911], [4.917, 17.651, 19.905], [4.907, 36.796, 19.898], [6.388, 29.647, 19.673], [6.332, 24.716, 19.804], [6.326, 19.954, 19.752], [6.329, 15.222, 19.768], [6.342, 34.396, 19.801], [9.237, 29.678, 19.396], [9.147, 24.66, 19.824], [9.16, 19.932, 19.788], [9.165, 15.229, 19.789], [9.166, 34.397, 19.77], [7.756, 28.942, 21.938], [7.756, 24.148, 21.938], [7.756, 19.353, 21.938], [7.756, 14.559, 21.938], [7.756, 33.737, 21.938], [4.878, 28.942, 21.938], [4.878, 24.148, 21.938], [4.878, 19.353, 21.938], [4.878, 14.559, 21.938], [4.878, 33.737, 21.938], [6.317, 31.339, 21.938], [6.317, 26.545, 21.938], [6.317, 21.75, 21.938], [6.317, 16.956, 21.938], [6.317, 36.134, 21.938], [9.194, 31.339, 21.938], [9.194, 26.545, 21.938], [9.194, 21.75, 21.938], [9.194, 16.956, 21.938], [9.194, 36.134, 21.938], [7.756, 30.828, 24.154], [7.756, 26.034, 24.154], [7.756, 21.239, 24.154], [7.756, 16.445, 24.154], [7.756, 35.623, 24.154], [4.878, 30.828, 24.154], [4.878, 26.034, 24.154], [4.878, 21.239, 24.154], [4.878, 16.445, 24.154], [4.878, 35.623, 24.154], [6.317, 28.431, 24.154], [6.317, 23.637, 24.154], [6.317, 18.842, 24.154], [6.317, 14.048, 24.154], [6.317, 33.226, 24.154], [9.194, 28.431, 24.154], [9.194, 23.637, 24.154], [9.194, 18.842, 24.154], [9.194, 14.048, 24.154], [9.194, 33.226, 24.154]]}, "run_times": ["search of a film's placings with PET-MAD (200 atoms): 310 s on 16 vCPUs (AMD EPYC).", "r²SCAN+rVV10 relaxation of a slab, 5 runs (80 to 200 atoms): 109 to 569 s each on 16 vCPUs (AMD EPYC).", "r²SCAN+rVV10 levels of a slab (200 atoms): 261 s on 16 vCPUs (AMD EPYC)."]}